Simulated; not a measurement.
{"formula": "MoO3", "space_group": "Pc", "property": "infrared spectrum", "method": {"name": "r²SCAN, from the harmonic vibrations at Γ and the Born charges", "program": "dft", "known_error": "In our tests of r²SCAN on 200 measured infrared and Raman lines of 41 crystals, half of the frequencies were within 1.6% and nine in ten within 7%, soft ones worst, but no intensity was compared with a measurement."}, "notes": ["By symmetry, the optical modes are 22A′ + 23A″, seen in both Raman and infrared spectra.", "Only a few kinds of bond are examined in naming a mode's motion, so it may also stretch others.", "The lines are at their harmonic, transverse frequencies. Stability away from Γ wasn't calculated. Intensities are areas, averaged over directions and for a mole of the formula as it's written. A relative one has the largest as 100. Brackets give the direction of the field that is absorbed. Only the main shares of the kinetic energy are given.", "The remaining notes are on the crystal's structure and ground state.", "The gap in r²SCAN is typically 20 to 30% too narrow, by our tests."], "caution": "The crystal's structure or ground state is in some doubt; see the notes after the results.", "values": {"infrared_active_lines": 45, "strongest_line_cm-1": 684, "its_intensity_km_per_mol": 2445, "total_intensity_km_per_mol": 7795, "highest_polar_longitudinal_frequency_cm-1": 1025, "lines": [{"frequency_cm-1": 62, "symmetry": "A″ (∥ b)", "relative_intensity": 2, "raman_active": true, "kinetic_energy": "O 96%"}, {"frequency_cm-1": 66, "symmetry": "A′ (⊥ b)", "relative_intensity": 2, "raman_active": true, "kinetic_energy": "O 92%"}, {"frequency_cm-1": 84, "symmetry": "A″ (∥ b)", "relative_intensity": 0, "raman_active": true, "kinetic_energy": "Mo 59%, O 41%"}, {"frequency_cm-1": 86, "symmetry": "A′ (⊥ b)", "relative_intensity": 0, "raman_active": true, "kinetic_energy": "Mo 70%, O 30%"}, {"frequency_cm-1": 111, "symmetry": "A″ (∥ b)", "relative_intensity": 0, "raman_active": true, "kinetic_energy": "O 76%, Mo 24%"}, {"frequency_cm-1": 138, "symmetry": "A″ (∥ b)", "relative_intensity": 0, "raman_active": true, "kinetic_energy": "Mo 87%"}, {"frequency_cm-1": 141, "symmetry": "A′ (⊥ b)", "relative_intensity": 1, "raman_active": true, "kinetic_energy": "O 82%, Mo 18%"}, {"frequency_cm-1": 193, "symmetry": "A′ (⊥ b)", "relative_intensity": 0, "raman_active": true, "kinetic_energy": "O 54%, Mo 46%"}, {"frequency_cm-1": 209, "symmetry": "A″ (∥ b)", "relative_intensity": 0, "raman_active": true, "kinetic_energy": "O 78%, Mo 22%"}, {"frequency_cm-1": 220, "symmetry": "A″ (∥ b)", "relative_intensity": 0, "raman_active": true, "kinetic_energy": "O 57%, Mo 43%"}, {"frequency_cm-1": 230, "symmetry": "A″ (∥ b)", "relative_intensity": 0, "raman_active": true, "kinetic_energy": "Mo 51%, O 49%"}, {"frequency_cm-1": 237, "symmetry": "A′ (⊥ b)", "relative_intensity": 0, "raman_active": true, "kinetic_energy": "Mo 52%, O 48%"}, {"frequency_cm-1": 248, "symmetry": "A′ (⊥ b)", "relative_intensity": 0, "raman_active": true, "kinetic_energy": "O 82%, Mo 18%"}, {"frequency_cm-1": 260, "symmetry": "A″ (∥ b)", "relative_intensity": 0, "raman_active": true, "kinetic_energy": "O 73%, Mo 27%"}, {"frequency_cm-1": 268, "symmetry": "A′ (⊥ b)", "relative_intensity": 0, "raman_active": true, "kinetic_energy": "O 89%"}, {"frequency_cm-1": 291, "symmetry": "A′ (⊥ b)", "relative_intensity": 8, "raman_active": true, "kinetic_energy": "O 64%, Mo 36%"}, {"frequency_cm-1": 292, "symmetry": "A″ (∥ b)", "relative_intensity": 2, "raman_active": true, "kinetic_energy": "O 91%"}, {"frequency_cm-1": 304, "symmetry": "A′ (⊥ b)", "relative_intensity": 0, "raman_active": true, "kinetic_energy": "O 84%, Mo 16%"}, {"frequency_cm-1": 320, "symmetry": "A″ (∥ b)", "relative_intensity": 2, "raman_active": true, "kinetic_energy": "O 87%"}, {"frequency_cm-1": 326, "symmetry": "A′ (⊥ b)", "relative_intensity": 8, "raman_active": true, "kinetic_energy": "O 84%, Mo 16%"}, {"frequency_cm-1": 327, "symmetry": "A″ (∥ b)", "relative_intensity": 9, "raman_active": true, "kinetic_energy": "O 86%"}, {"frequency_cm-1": 335, "symmetry": "A″ (∥ b)", "relative_intensity": 7, "raman_active": true, "kinetic_energy": "O 85%"}, {"frequency_cm-1": 344, "symmetry": "A″ (∥ b)", "relative_intensity": 4, "raman_active": true, "kinetic_energy": "O 80%, Mo 20%"}, {"frequency_cm-1": 345, "symmetry": "A′ (⊥ b)", "relative_intensity": 0, "raman_active": true, "kinetic_energy": "O 86%"}, {"frequency_cm-1": 346, "symmetry": "A′ (⊥ b)", "relative_intensity": 9, "raman_active": true, "kinetic_energy": "O 85%"}, {"frequency_cm-1": 353, "symmetry": "A′ (⊥ b)", "relative_intensity": 10, "raman_active": true, "kinetic_energy": "O 84%, Mo 16%"}, {"frequency_cm-1": 381, "symmetry": "A′ (⊥ b)", "relative_intensity": 7, "raman_active": true, "kinetic_energy": "Mo 64%, O 36%"}, {"frequency_cm-1": 411, "symmetry": "A″ (∥ b)", "relative_intensity": 0, "raman_active": true, "kinetic_energy": "O 86%"}, {"frequency_cm-1": 414, "symmetry": "A′ (⊥ b)", "relative_intensity": 0, "raman_active": true, "kinetic_energy": "O 99%"}, {"frequency_cm-1": 414, "symmetry": "A″ (∥ b)", "relative_intensity": 0, "raman_active": true, "kinetic_energy": "O 70%, Mo 30%"}, {"frequency_cm-1": 423, "symmetry": "A″ (∥ b)", "relative_intensity": 0, "raman_active": true, "kinetic_energy": "O 96%"}, {"frequency_cm-1": 428, "symmetry": "A′ (⊥ b)", "relative_intensity": 0, "raman_active": true, "kinetic_energy": "O 98%"}, {"frequency_cm-1": 438, "symmetry": "A″ (∥ b)", "relative_intensity": 0, "raman_active": true, "kinetic_energy": "O 62%, Mo 38%"}, {"frequency_cm-1": 677, "symmetry": "A′ (⊥ b)", "relative_intensity": 39, "raman_active": true, "kinetic_energy": "O 91%", "motion": "stretches Mo–O"}, {"frequency_cm-1": 680, "symmetry": "A′ (⊥ b)", "relative_intensity": 60, "raman_active": true, "kinetic_energy": "O 92%", "motion": "stretches Mo–O"}, {"frequency_cm-1": 684, "symmetry": "A″ (∥ b)", "relative_intensity": 100, "raman_active": true, "kinetic_energy": "O 92%", "motion": "stretches Mo–O"}, {"frequency_cm-1": 720, "symmetry": "A″ (∥ b)", "relative_intensity": 0, "raman_active": true, "kinetic_energy": "O 91%", "motion": "stretches Mo–O"}, {"frequency_cm-1": 773, "symmetry": "A″ (∥ b)", "relative_intensity": 0, "raman_active": true, "kinetic_energy": "O 91%", "motion": "stretches Mo–O"}, {"frequency_cm-1": 796, "symmetry": "A′ (⊥ b)", "relative_intensity": 26, "raman_active": true, "kinetic_energy": "O 90%", "motion": "stretches Mo–O"}, {"frequency_cm-1": 837, "symmetry": "A″ (∥ b)", "relative_intensity": 0, "raman_active": true, "kinetic_energy": "O 81%, Mo 19%", "motion": "stretches Mo–O"}, {"frequency_cm-1": 839, "symmetry": "A′ (⊥ b)", "relative_intensity": 8, "raman_active": true, "kinetic_energy": "O 82%, Mo 18%", "motion": "stretches Mo–O"}, {"frequency_cm-1": 850, "symmetry": "A′ (⊥ b)", "relative_intensity": 10, "raman_active": true, "kinetic_energy": "O 83%, Mo 17%", "motion": "stretches Mo–O"}, {"frequency_cm-1": 974, "symmetry": "A″ (∥ b)", "relative_intensity": 0, "raman_active": true, "kinetic_energy": "O 92%", "motion": "stretches Mo–O"}, {"frequency_cm-1": 1001, "symmetry": "A″ (∥ b)", "relative_intensity": 0, "raman_active": true, "kinetic_energy": "O 95%", "motion": "stretches Mo–O"}, {"frequency_cm-1": 1024, "symmetry": "A′ (⊥ b)", "relative_intensity": 0, "raman_active": true, "kinetic_energy": "O 98%", "motion": "stretches Mo–O"}]}, "structure": {"cell": {"a": 5.341, "b": 5.375, "c": 9.215, "beta": 124.83}, "sites": [["Mo", "2a", 0, 0.2418, 0], ["Mo", "2a", 0.4997, 0.2448, 0.4857], ["O", "2a", 0.2611, 0.4668, 0.4858], ["O", "2a", 0.3242, 0.0316, 0.9849], ["O", "2a", 0.3841, 0.2579, 0.264], ["O", "2a", 0.7641, 0.2426, 0.7688], ["O", "2a", 0.8202, 0.4669, 0.0487], ["O", "2a", 0.8862, 0.0355, 0.5488]], "relaxed_in": "r²SCAN", "starting_structure": "a calculated one from the Materials Project"}, "ground_state": {"method": "r²SCAN", "program": "dft", "energy_above_hull_meV_per_atom": 15, "magnetic_order": "none"}, "notes_on_the_results": {"notes": ["The Born charges, as means over directions and each element's atoms, are 7.48 for Mo and −2.49 for O. A line's dipole needn't follow from the mean Born charges, since their principal values run from 5.69 to 8.44 for Mo and from −5.66 to −0.86 for O.", "The remaining notes are on the crystal's structure and ground state.", "The crystal's relaxation began in space group P1 with 16 atoms in the primitive cell, and ended within 0.03 Å of the higher symmetry of space group Pc.", "The crystal lies 15 meV per atom above another structure of this formula, one from the Materials Project in space group P2_1/c."]}, "run_times": {"this_property": ["r²SCAN DFPT Γ-point phonons, permittivity and Born charges with their ground state (16 atoms, 64 k-points, further k-points of its own for the field's response): 74 s on 16 vCPUs (AMD EPYC).", "r²SCAN DFPT Γ-point phonons with their ground state (16 atoms, 256 k-points): 3.5 min on 16 vCPUs (AMD EPYC).", "Together these used 77 vCPU-minutes."]}}